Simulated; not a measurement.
{"series": "surface segregation, as the crystal changes (dopant: Sn; face: (110); cover: Cl)", "what_changes": "the crystal", "about": "These values are gathered from the members' own records, and the series may have further members that aren't given here. A pair of members is compared in the methods that have both. The methods disagree on it if two put it in opposite orders, each by more than any stated margin, and it's otherwise too close to tell if one is within that margin. Signs are counted likewise. A percentage is null where the mean size is within the margin. Agreement between methods doesn't show that they're right.", "quantities": [{"quantity": "the segregation energy from a deep layer to the lowest site in the outermost layer of the atoms that it replaces, with any cover left in place, in eV", "methods_and_checks": ["Plane-wave PAW DFT on slabs in the DFT code, with no zero-point terms. The structures were relaxed with r²SCAN+rVV10, and any other method is a single point on those. This sort of step missed our check against measurements. Against 6 measured segregation enthalpies on Si(001) and Ge(001), r²SCAN+rVV10 was off by 0.29 eV on average (53% of their mean size), and too low in 4. On the same structures the error was 0.30 eV (53%) in HSE06-D3(BJ), 0.26 eV (47%) in rev-vdW-DF2, 0.28 eV (51%) in RPBE. Of 9 differences over 0.3 eV between those cases, r²SCAN+rVV10 had the right sign in 8, and was off by 0.39 eV (72%) on average. The references are all one laboratory's, from growth that may not have reached equilibrium, and no compound was checked. RPBE has no dispersion term, so can put a state that dispersion binds, as it does a large adsorbed molecule, far too high. The methods' agreement is therefore also counted without it. "], "members": [{"member": "Ge", "r²SCAN+rVV10": -0.13, "HSE06-D3(BJ)": -0.04, "rev-vdW-DF2": -0.18, "RPBE": -0.18, "ωB97M-V": -0.06}, {"member": "Si", "r²SCAN+rVV10": 0.18, "HSE06-D3(BJ)": 0.27, "rev-vdW-DF2": 0.13, "RPBE": 0.13, "ωB97M-V": 0.26}], "agreement": {"margin": 0.03, "all methods but RPBE": {"on_each_member's_sign": {"agree": 2, "disagree": 0}, "on_each_pair's_order": {"agree": 1, "disagree": 0}}, "all methods": {"on_each_member's_sign": {"agree": 2, "disagree": 0}, "on_each_pair's_order": {"agree": 1, "disagree": 0}}, "HSE06-D3(BJ) against r²SCAN+rVV10": {"on_each_member's_sign": {"agree": 2, "disagree": 0}, "on_each_pair's_order": {"agree": 1, "disagree": 0}, "mean_difference": 0.09, "mean_absolute_difference_as_percent_of_the_mean_size": 58.1, "mean_absolute_difference_in_changes_between_members_as_percent_of_their_mean_size": 0.0}, "rev-vdW-DF2 against r²SCAN+rVV10": {"on_each_member's_sign": {"agree": 2, "disagree": 0}, "on_each_pair's_order": {"agree": 1, "disagree": 0}, "mean_difference": -0.05, "mean_absolute_difference_as_percent_of_the_mean_size": 32.3, "mean_absolute_difference_in_changes_between_members_as_percent_of_their_mean_size": 0.0}, "ωB97M-V against r²SCAN+rVV10": {"on_each_member's_sign": {"agree": 2, "disagree": 0}, "on_each_pair's_order": {"agree": 1, "disagree": 0}, "mean_difference": 0.075, "mean_absolute_difference_as_percent_of_the_mean_size": 48.4, "mean_absolute_difference_in_changes_between_members_as_percent_of_their_mean_size": 3.2}, "RPBE against r²SCAN+rVV10": {"on_each_member's_sign": {"agree": 2, "disagree": 0}, "on_each_pair's_order": {"agree": 1, "disagree": 0}, "mean_difference": -0.05, "mean_absolute_difference_as_percent_of_the_mean_size": 32.3, "mean_absolute_difference_in_changes_between_members_as_percent_of_their_mean_size": 0.0}}}, {"quantity": "the segregation energy from a deep layer to the lowest site in the second outermost layer of the atoms that it replaces, with any cover left in place, in eV", "methods_and_checks": ["Plane-wave PAW DFT on slabs in the DFT code, with no zero-point terms. The structures were relaxed with r²SCAN+rVV10, and any other method is a single point on those. This sort of step missed our check against measurements. Against 6 measured segregation enthalpies on Si(001) and Ge(001), r²SCAN+rVV10 was off by 0.29 eV on average (53% of their mean size), and too low in 4. On the same structures the error was 0.30 eV (53%) in HSE06-D3(BJ), 0.26 eV (47%) in rev-vdW-DF2, 0.28 eV (51%) in RPBE. Of 9 differences over 0.3 eV between those cases, r²SCAN+rVV10 had the right sign in 8, and was off by 0.39 eV (72%) on average. The references are all one laboratory's, from growth that may not have reached equilibrium, and no compound was checked. RPBE has no dispersion term, so can put a state that dispersion binds, as it does a large adsorbed molecule, far too high. The methods' agreement is therefore also counted without it. "], "members": [{"member": "Ge", "r²SCAN+rVV10": -0.06, "HSE06-D3(BJ)": -0.02, "rev-vdW-DF2": -0.11, "RPBE": -0.09, "ωB97M-V": -0.03}, {"member": "Si", "r²SCAN+rVV10": -0.05, "HSE06-D3(BJ)": 0.02, "rev-vdW-DF2": -0.08, "RPBE": -0.04, "ωB97M-V": -0.05}], "agreement": {"margin": 0.03, "all methods but RPBE": {"on_each_member's_sign": {"agree": 0, "disagree": 0, "too_close_to_tell": 2}, "on_each_pair's_order": {"agree": 0, "disagree": 0, "too_close_to_tell": 1}}, "all methods": {"on_each_member's_sign": {"agree": 0, "disagree": 0, "too_close_to_tell": 2}, "on_each_pair's_order": {"agree": 0, "disagree": 0, "too_close_to_tell": 1}}, "HSE06-D3(BJ) against r²SCAN+rVV10": {"on_each_member's_sign": {"agree": 0, "disagree": 0, "too_close_to_tell": 2}, "on_each_pair's_order": {"agree": 0, "disagree": 0, "too_close_to_tell": 1}, "mean_difference": 0.055, "mean_absolute_difference_as_percent_of_the_mean_size": 100.0, "mean_absolute_difference_in_changes_between_members_as_percent_of_their_mean_size": null}, "rev-vdW-DF2 against r²SCAN+rVV10": {"on_each_member's_sign": {"agree": 2, "disagree": 0}, "on_each_pair's_order": {"agree": 0, "disagree": 0, "too_close_to_tell": 1}, "mean_difference": -0.04, "mean_absolute_difference_as_percent_of_the_mean_size": 72.7, "mean_absolute_difference_in_changes_between_members_as_percent_of_their_mean_size": null}, "ωB97M-V against r²SCAN+rVV10": {"on_each_member's_sign": {"agree": 1, "disagree": 0, "too_close_to_tell": 1}, "on_each_pair's_order": {"agree": 0, "disagree": 0, "too_close_to_tell": 1}, "mean_difference": 0.015, "mean_absolute_difference_as_percent_of_the_mean_size": 27.3, "mean_absolute_difference_in_changes_between_members_as_percent_of_their_mean_size": null}, "RPBE against r²SCAN+rVV10": {"on_each_member's_sign": {"agree": 2, "disagree": 0}, "on_each_pair's_order": {"agree": 0, "disagree": 0, "too_close_to_tell": 1}, "mean_difference": -0.01, "mean_absolute_difference_as_percent_of_the_mean_size": 36.4, "mean_absolute_difference_in_changes_between_members_as_percent_of_their_mean_size": null}}}]}